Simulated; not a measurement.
{"formula": "HfTiO4", "space_group": "P2/c", "property": "relaxed structure and formation energy", "method": {"name": "r²SCAN", "program": "dft", "known_error": "On oxides and halides in our tests, it missed measured formation enthalpies by 0.07 eV per atom and volumes by 1% on average. Its competing phases and elements may have used any of our builds. Put on one zero, their energies agreed within 0.13 meV per atom in nine of ten, but about one magnetic run in fifty ended in another state."}, "notes": ["A learned potential took the relaxation's first steps, and DFT finished it. No distortion of lower symmetry was looked for, except any that an order of spins or orbitals brings, so the crystal may be unstable against one.", "The values with spin–orbit coupling rest on a further run, with no atom moved. All the others leave it out.", "The hull is built from a list of measured and predicted phases of these elements, in the same method. Most of those were relaxed by a learned potential and then loosely by DFT, which in a few left the potential's cell as it was.", "In our tests the cohesive energies of 22 transition metals missed by 0.4 eV per atom on average, and a compound carries its elements' errors in proportion.", "A label such as O1 counts that element's sites, in the structure's order.", "The formation energy is relative to hcp Hf, ω-Ti (lower in r²SCAN than its usual form) and O₂ molecules.", "In a wide-gap oxide of Ti, V, Nb, Ta, Mo or W, the gap in r²SCAN is typically 0 to 15% below the measured edge of absorption, by our tests."], "values": {"formation_energy_eV_per_atom": -3.547, "energy_above_hull_meV_per_atom": 17, "cohesive_energy_eV_per_atom": 7.28, "band_gap_eV": 3.54, "gap_is_direct": false, "least_direct_gap_eV": 3.79, "density_g_per_cm3": 7.67, "volume_Å3_per_atom": 10.47, "magnetic_order": "none", "formation_energy_with_spin_orbit_eV_per_atom": -3.544, "band_gap_with_spin_orbit_eV": 3.53, "least_direct_gap_with_spin_orbit_eV": 3.78, "dimensions_of_bonding": 3, "is_polar": false, "nearest_neighbours_Å": {"Ti–O": 1.84, "Hf–O": 2.11}, "neighbours": {"Hf": "8 O at 2.11 to 2.35 Å", "Ti": "6 O (2 at 1.84, 2 at 1.94 and 2 at 2.13 Å)", "O1": "1 Ti at 1.84 Å and 2 Hf at 2.11 and 2.20 Å", "O2": "2 Ti at 1.94 and 2.13 Å and 2 Hf at 2.15 and 2.35 Å"}, "shortest_distances_of_other_pairs_Å": {"Ti–Ti": 3.23, "Hf–Ti": 3.3, "Hf–Hf": 3.51}, "lowest_mixture_of_other_formulas": [{"formula": "HfO2", "space_group": "P2_1/c", "share_of_atoms": 0.5, "formation_energy_eV_per_atom": -3.802, "structure_is_from": "the Materials Project"}, {"formula": "TiO2", "space_group": "I4_1/amd", "share_of_atoms": 0.5, "formation_energy_eV_per_atom": -3.326, "structure_is_from": "the Materials Project"}], "energy_above_that_mixture_meV_per_atom": 17}, "measured": ["Measured on HfTiO4 (Pbcn): density 7.21 g/cm³.", "Measured on HfTiO4 (orthorhombic alpha-PbO2 type, disordered, Pbcn): formation enthalpy -2034 kJ/mol (powder, 298 K, oxide-melt solution calorimetry with tabulated oxide enthalpies).", "Measured on HfTiO4 (orthorhombic, Pbcn): optical gap 3.42 eV (film, as deposited, indirect allowed transition, XPS Hf:Ti 0.48:0.52, optical absorption).", "Measured on HfTiO4 (orthorhombic, Pbcn): optical gap 3.42 eV (film, annealed, indirect allowed transition, XPS Hf:Ti 0.38:0.62, optical absorption)."], "structure": {"cell": {"a": 4.884, "b": 5.163, "c": 5.021, "beta": 97}, "sites": [["Hf", "2e", 0, 0.2369, 0.25], ["Ti", "2f", 0.5, 0.6971, 0.25], ["O", "4g", 0.2377, 0.0764, 0.5902], ["O", "4g", 0.2544, 0.4355, 0.9944]], "relaxed_in": "r²SCAN", "before_relaxation": {"source": "a calculated one from the Alexandria database", "space_group": "P2/c", "cell": {"a": 4.919, "b": 5.19, "c": 5.048, "beta": 96.98}, "sites": [["Hf", "2e", 0, 0.2368, 0.25], ["Ti", "2f", 0.5, 0.6976, 0.25], ["O", "4g", 0.2365, 0.0757, 0.5897], ["O", "4g", 0.2535, 0.436, 0.9944]]}}, "notes_on_the_results": {"notes": ["Through its 8 O, Hf shares edges with 4 Hf and 4 Ti, and corners with 4 Ti. Through its 6 O, Ti shares edges with 4 Hf and 2 Ti, and corners with 4 Hf.", "The TiO₂ in the mixture lies 14 meV per atom below its usual form, which is in space group P4_2/mnm (COD 9001681).", "Another structure of this formula, one from the Materials Project in space group P1, lies 12 meV per atom above the crystal.", "No moments survive from a start with parallel spins.", "The band gap is indirect, from Γ to a point near k = (0.39, 0.5, 0.36). The least direct gap lies at Γ. Here k is in the reciprocal axes of the conventional cell."]}, "run_times": {"relaxation_and_ground_state": ["The learned potential PET-MAD, first guess at the structure, which DFT may not use (12 atoms): 12 s on 4 vCPUs (AMD EPYC).", "r²SCAN single point, 3 runs (12 atoms): from 6 s (48 k-points) to 15 s (300 k-points) on 4 vCPUs (AMD EPYC), summing to 36 s.", "r²SCAN relaxation (12 atoms, 90 k-points, 6 steps): 16 s on 4 vCPUs (AMD EPYC).", "r²SCAN single point with band energies (12 atoms, 90 k-points, bands at 155 k-points): 8 s on 16 vCPUs (AMD EPYC).", "r²SCAN single point with band energies, 2 runs (12 atoms, 90 k-points): 7 s (bands at 15 k-points) and 9 s (bands at 29 k-points) on 4 vCPUs (AMD EPYC).", "r²SCAN+SOC single point with band energies (12 atoms, 48 k-points, bands at 14 k-points): 8 s on 16 vCPUs (AMD EPYC).", "Together these used 9.6 vCPU-minutes."]}}